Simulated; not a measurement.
{"material": "amorphous Al₄₅Sr₃₃Hf₂₂ oxide", "family": "amorphous high-κ oxides", "design": {"base": "Al", "second": "Hf", "second_percent": 22, "third": "Sr", "third_percent": 33, "fourth": null, "fourth_percent": 0, "nitrogen": 0}, "nominal_atomic_percent": {"Al": 18.4, "Hf": 9.0, "O": 59.1, "Sr": 13.5}, "method": "One cell of this glass, which learned potentials quenched from the melt and DFT then relaxed. One cell's values scatter about the glass's. Springs kept the hot anions from pairing. So fast a quench leaves more disorder than a real glass has, and the composition may really crystallise or unmix. VASP then calculated the cells in r²SCAN+rVV10 at one k-point, without spin. A learned potential proposes how the ions follow a strain or a field, and directions in which it slides are pinned. That can leave one cell's modulus a fifth too high. The moduli are Voigt's averages, an upper bound. Neighbours are counted within 1.32 times the cation's usual distance to its three nearest anions, and their means are over the cations. The mean bond length averages each kind of bond's median. The formation energy is from the elements' crystals and molecules, with no correction. The electrons' responses are plain r²SCAN's. The spectrum is of independent electrons on a finer mesh, with the empty bands raised by HSE06's shift. Tauc's line is fitted where α is 30,000 to 200,000 per cm, and no gap is given where it ends well below the cells' lowest transitions. The index is at 633 nm, from ε∞ in a finite field, with that spectrum's dispersion.", "check_against_measurements": {"summary": "Against measurements on dense films and bulk glasses of oxides and oxynitrides, this method's mean error, and its root-mean-square error in a change, were: density 1% low and 5% (45 cases); Young's modulus 18% low and 21% (29 cases); index 1% high and 3% (34 cases); dielectric constant κ 3% low and 37% (76 cases); Tauc gap 13% low and 23% (31 cases, and 1 with no value). Over amorphous materials of all sorts, they were 1% high and 2% for 50 bond lengths, and 1% high and 13% for 53 coordination numbers. No formation energy or thermal conductivity was compared.", "properties": {"density": {"bar": "met", "least_change_taken_as_resolved": "12%"}, "Young's modulus": {"bar": "missed, with an error in a change of 21% (23% among films), against a bar of 11% and 64% for predicting no change", "least_change_taken_as_resolved": "26%"}, "refractive index": {"bar": "missed, with an error in a change of 4.1% among films, against a bar of 3.5% and 19% for predicting no change", "least_change_taken_as_resolved": "7%"}, "dielectric constant κ": {"bar": "missed, with an error in a change of 37% (45% among films), against a bar of 15% and 90% for predicting no change", "least_change_taken_as_resolved": "57%"}, "Tauc gap": {"bar": "missed, with an error in a change of 23%, against a bar of 9% and 39% for predicting no change", "least_change_taken_as_resolved": "26%"}, "mean bond length": {"bar": "missed, with an error in a change of 2.7% among films, against a bar of 2% and 22% for predicting no change", "least_change_taken_as_resolved": "4%"}, "mean coordination number": {"bar": "missed, with an error in a change of 13% (15% among films), against a bar of 10% and 69% for predicting no change", "least_change_taken_as_resolved": "17%"}}}, "atoms_in_the_cell": {"Al": 18, "Hf": 9, "O": 58, "Sr": 13}, "density_g_per_cm3": 5.249, "youngs_modulus_gpa": 103.859, "mean_coordination": 5.65, "mean_bond_length_angstrom": 2.208, "formation_energy_ev_per_atom": -3.4, "static_dielectric_constant": 12.102, "refractive_index": 1.802, "tauc_gap_ev": 5.71, "bulk_modulus_gpa": 81.553, "shear_modulus_gpa": 40.326, "electronic_dielectric_constant": 3.176, "hse06_gap_between_levels_at_gamma_ev": 5.101, "failures": [], "structure_from_the_learned_potential": {"cubic_cell_side_angstrom": 10.978, "positions_angstrom": {"Al": [[5.334, 8.85, 0.803], [9.095, 5.483, 10.35], [10.743, 5.152, 4.588], [9.109, 3.615, 3.251], [4.932, 10.093, 6.779], [7.973, 9.513, 6.967], [0.394, 0.09, 1.889], [3.044, 1.261, 2.863], [6.222, 4.864, 0.381], [6.028, 7.496, 5.976], [1.013, 5.622, 10.114], [1.283, 4.671, 7.292], [3.763, 6.412, 0.059], [2.143, 6.435, 4.745], [8.288, 6.355, 5.211], [8.289, 2.701, 0.14], [7.227, 3.342, 5.686], [5.164, 0.749, 0.76]], "Hf": [[4.688, 6.45, 3.159], [9.092, 4.439, 7.647], [1.555, 0.12, 7.545], [10.343, 10.089, 9.649], [3.959, 2.034, 5.792], [4.761, 4.86, 6.642], [8.245, 10.511, 1.189], [2.039, 9.377, 4.469], [9.638, 9.698, 4.125]], "O": [[3.03, 4.783, 7.597], [1.626, 4.071, 10.631], [0.963, 9.282, 8.756], [4.827, 5.208, 10.37], [8.948, 5.344, 3.747], [8.155, 2.672, 7.047], [7.973, 2.727, 4.246], [0.857, 6.02, 3.459], [3.282, 10.829, 3.914], [9.577, 9.214, 0.329], [8.688, 1.014, 10.643], [4.366, 10.212, 1.265], [10.637, 0.585, 8.2], [6.625, 0.742, 1.758], [5.232, 0.565, 5.828], [3.476, 2.602, 3.929], [9.778, 5.631, 6.085], [7.691, 7.804, 6.498], [4.028, 1.867, 1.508], [8.612, 10.478, 5.653], [8.876, 6.119, 8.717], [6.53, 6.68, 4.486], [6.595, 3.167, 0.093], [0.637, 10.923, 0.154], [5.548, 7.997, 2.302], [7.39, 4.996, 6.345], [9.454, 7.796, 4.547], [9.041, 3.751, 9.8], [2.184, 6.886, 10.457], [10.919, 3.525, 7.543], [3.848, 5.71, 4.954], [1.8, 7.804, 5.861], [5.011, 8.826, 5.574], [7.582, 5.958, 0.097], [3.367, 9.992, 7.557], [0.708, 9.548, 2.927], [1.406, 1.407, 2.35], [10.69, 3.459, 4.01], [5.269, 6.668, 7.348], [5.935, 5.187, 2.115], [1.282, 5.091, 5.622], [10.567, 5.988, 0.134], [2.191, 1.208, 9.015], [4.56, 7.935, 10.522], [9.752, 0.234, 2.549], [0.775, 5.949, 8.395], [8.982, 9.26, 8.377], [0.466, 10.219, 5.532], [7.998, 9.436, 2.945], [3.368, 5.928, 1.716], [4.828, 2.937, 7.494], [6.905, 9.292, 0.232], [4.977, 0.827, 10.038], [2.091, 1.547, 6.254], [2.913, 7.735, 3.573], [6.425, 9.948, 7.708], [5.53, 3.49, 5.213], [9.019, 3.318, 1.568]], "Sr": [[2.966, 10.282, 10.24], [10.241, 1.686, 5.811], [1.036, 7.495, 1.627], [6.982, 7.705, 9.239], [10.566, 7.723, 7.112], [6.753, 1.283, 8.61], [5.728, 10.149, 3.649], [0.199, 2.28, 9.894], [1.664, 3.896, 2.262], [3.746, 3.013, 9.741], [2.902, 7.512, 8.076], [5.882, 2.906, 2.826], [7.94, 7.092, 2.257]]}}, "structure_relaxed_by_dft": {"cubic_cell_side_angstrom": 10.958, "positions_angstrom": {"Al": [[5.331, 8.83, 0.799], [9.063, 5.473, 10.323], [10.725, 5.157, 4.572], [9.098, 3.606, 3.233], [4.907, 10.074, 6.761], [7.956, 9.497, 6.958], [0.386, 0.097, 1.897], [3.033, 1.263, 2.862], [6.198, 4.85, 0.378], [6.015, 7.491, 5.965], [1.008, 5.615, 10.09], [1.295, 4.647, 7.271], [3.745, 6.394, 0.066], [2.146, 6.429, 4.733], [8.272, 6.347, 5.196], [8.272, 2.693, 0.135], [7.206, 3.329, 5.676], [5.153, 0.748, 0.753]], "Hf": [[4.683, 6.444, 3.163], [9.074, 4.425, 7.63], [1.536, 0.101, 7.524], [10.315, 10.062, 9.641], [3.948, 2.053, 5.8], [4.797, 4.854, 6.641], [8.237, 10.495, 1.195], [2.044, 9.356, 4.466], [9.627, 9.684, 4.118]], "O": [[3.041, 4.731, 7.561], [1.627, 4.069, 10.609], [0.952, 9.252, 8.743], [4.807, 5.194, 10.341], [8.929, 5.336, 3.73], [8.152, 2.656, 7.019], [7.952, 2.731, 4.227], [0.862, 6.027, 3.442], [3.279, 10.804, 3.899], [9.582, 9.172, 0.369], [8.687, 1.005, 10.628], [4.362, 10.19, 1.264], [10.607, 0.573, 8.196], [6.618, 0.742, 1.751], [5.206, 0.573, 5.825], [3.47, 2.6, 3.928], [9.752, 5.61, 6.069], [7.686, 7.789, 6.478], [4.016, 1.866, 1.5], [8.602, 10.458, 5.65], [8.865, 6.116, 8.693], [6.518, 6.663, 4.482], [6.576, 3.152, 0.1], [0.632, 10.902, 0.161], [5.553, 7.983, 2.299], [7.353, 4.984, 6.354], [9.443, 7.778, 4.535], [9.006, 3.741, 9.768], [2.171, 6.882, 10.442], [10.905, 3.513, 7.53], [3.85, 5.714, 4.962], [1.796, 7.796, 5.854], [4.988, 8.811, 5.553], [7.549, 5.946, 0.084], [3.344, 9.961, 7.532], [0.687, 9.54, 2.941], [1.397, 1.414, 2.353], [10.675, 3.46, 4.001], [5.263, 6.678, 7.348], [5.919, 5.173, 2.109], [1.277, 5.1, 5.61], [10.538, 5.973, 0.126], [2.185, 1.201, 8.997], [4.551, 7.913, 10.505], [9.727, 0.258, 2.563], [0.792, 5.934, 8.369], [8.948, 9.242, 8.38], [0.479, 10.212, 5.548], [7.986, 9.42, 2.942], [3.36, 5.912, 1.721], [4.883, 2.929, 7.497], [6.903, 9.274, 0.233], [4.968, 0.807, 10.007], [2.081, 1.549, 6.247], [2.924, 7.733, 3.57], [6.399, 9.916, 7.688], [5.512, 3.496, 5.195], [9.023, 3.318, 1.546]], "Sr": [[2.952, 10.255, 10.222], [10.247, 1.689, 5.781], [0.977, 7.507, 1.601], [6.949, 7.688, 9.215], [10.537, 7.702, 7.106], [6.748, 1.283, 8.586], [5.726, 10.131, 3.641], [0.203, 2.265, 9.886], [1.675, 3.902, 2.253], [3.742, 2.992, 9.718], [2.897, 7.487, 8.061], [5.864, 2.899, 2.825], [7.934, 7.084, 2.237]]}}, "run_times": ["melt and quench on the learned potential PET-MAD-S 1.6 (with VASP's single points, to correct its pressure), 6 runs (97 to 100 atoms): 6,326 to 8,059 s each on 4 vCPUs (AMD EPYC).", "r²SCAN+rVV10 relaxation in VASP, 6 runs (97 to 100 atoms): 188 to 840 s each on 16 vCPUs (AMD EPYC, Intel Xeon).", "r²SCAN response to a field in VASP, 4 runs (98 to 100 atoms): 892 to 1,759 s each on 16 vCPUs (AMD EPYC, Intel Xeon).", "r²SCAN+rVV10 force constants in VASP, 4 runs (98 to 100 atoms): 432 to 800 s each on 16 vCPUs (AMD EPYC, Intel Xeon).", "r²SCAN+rVV10 elastic constants in VASP, 6 runs (97 to 100 atoms): 815 to 2,261 s each on 16 vCPUs (AMD EPYC, Intel Xeon).", "HSE06 levels in VASP, 4 runs (98 to 100 atoms): 155 to 188 s each on 16 vCPUs (AMD EPYC, Intel Xeon).", "r²SCAN optical spectrum in VASP, 4 runs (98 to 100 atoms): 323 to 684 s each on 16 vCPUs (AMD EPYC)."]}